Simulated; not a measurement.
{"formula": "LaYS3", "space_group": "Pnma", "property": "large polarons", "method": {"name": "r²SCAN+rVV10, by Fröhlich's model and Feynman's solution of it, from the band masses, the Born charges and the vibrations at Γ, with the response to a field in r²SCAN", "program": "dft", "known_error": "In our tests on six simple semiconductors and halides, the electrons' coupling lay within 20% of the value that follows from measurements in five (listed by Devreese, arXiv:cond-mat/0004497) and was half of it in CuCl (whose measured phonon we took from memory), and holes, edges of d or f bands and compounds of Pb, Bi or Po weren't tested."}, "notes": ["Masses are in electron masses, at the polar phonons' energy from each band edge, and α is the Fröhlich coupling. The model leaves out short-range forces, which can trap a carrier whatever its α.", "Here k is in the reciprocal vectors of the cell that is given.", "The remaining notes are on the crystal's structure and ground state.", "The gap in r²SCAN+rVV10 is typically 20 to 30% too narrow, by our tests."], "caution": "Some of these results are doubtful; see the notes after them.", "values": {"electron_frohlich_coupling": null, "electron_polaron_binding_meV": null, "electron_polaron_mass_m_e": null, "hole_frohlich_coupling": 1.87, "hole_polaron_binding_meV": 67, "hole_polaron_mass_m_e": 0.96, "mean_longitudinal_polar_phonon_meV": 35}, "structure": {"cell": {"a": 7.423, "b": 9.981, "c": 6.764}, "sites": [["La", "4c", 0.0918, 0.25, 0.4653], ["Y", "4a", 0, 0, 0], ["S", "4c", 0.4458, 0.25, 0.6426], ["S", "8d", 0.1869, 0.5704, 0.6777]], "relaxed_in": "r²SCAN+rVV10", "starting_structure": "a guess, made by putting other elements into another crystal's structure, and relaxing or resizing it with learned potentials"}, "ground_state": {"method": "r²SCAN+rVV10", "program": "dft", "energy_above_hull_meV_per_atom": 26, "magnetic_order": "none"}, "notes_on_the_results": {"notes": ["ε∞ is 6.21 and ε₀ is 19.4, and 1/ε∞ − 1/ε₀, as a mean over directions, is 0.110. The longitudinal polar modes that screen most lie between 19 and 45 meV.", "Electrons, at Γ: the conductivity mass is 1.4, and α uses ⟨√m⟩² = 1.8. Summed over the polar modes, α is 2.96, and with a mean phonon of 34 meV the length √(ħ/2mω) is 7.9 Å. The polaron is bound by 106 meV, and its mass is 3.6. With the band's anisotropy, the coupling is taken to add to the polaron's mass as α = 3.97 would in a round band. By direction and band, the masses run from about 0.64 to 6.5 or more, so one mass stands for them only roughly. None of these numbers for the electrons counts as a value, since in r²SCAN+rVV10 another valley at the zone-boundary point k = (0.5, 0, 0.5), or a flat stretch of the band, lies within 0.05 eV of their edge, and the model leaves that out.", "Holes, at Γ: the conductivity mass is 0.58, and α uses ⟨√m⟩² = 0.74. Summed over the polar modes, α is 1.87, and with a mean phonon of 35 meV the length √(ħ/2mω) is 12.1 Å. The polaron is bound by 67.4 meV, and its mass is 0.96. With the band's anisotropy, the coupling is taken to add to the polaron's mass as α = 2.49 would in a round band. By direction and band, the masses run from about 0.25 to 1.6 or more, so one mass stands for them only roughly.", "The remaining notes are on the crystal's structure and ground state.", "The crystal lies 26 meV per atom above another structure of this formula, one from the Materials Project in space group P2_1/m."]}, "run_times": {"this_property": ["r²SCAN+rVV10 finite-difference Γ-point phonons with their ground state (20 atoms, 36 k-points): 2.8 min on 16 vCPUs (Intel Xeon).", "r²SCAN DFPT permittivity and Born charges with their ground state (20 atoms, 36 k-points, further k-points of its own for the field's response): 91 s on 16 vCPUs (Intel Xeon).", "r²SCAN+rVV10 single point with band energies (20 atoms, 24 k-points, bands at 56 k-points): 29 s on 16 vCPUs (Intel Xeon).", "r²SCAN+rVV10 single point with band energies, 3 runs (20 atoms, 24 k-points, bands at 4 k-points): 21 to 26 s each on 4 vCPUs (Intel Xeon), summing to 71 s.", "Together these used 82 vCPU-minutes."]}}